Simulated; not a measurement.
{"formula": "Ca2Au3GaGe4", "space_group": "P-4m2", "property": "electric field gradients and quadrupole couplings", "method": {"name": "r²SCAN", "program": "dft", "known_error": "These runs use's own PAW data, which differ from the ground state's."}, "notes": ["The gradients are for atoms at rest. Vzz is the tensor's principal value of largest size. A coupling is the size of eQVzz/h, for the isotope's tabulated quadrupole moment Q (Stone, IAEA, INDC(NDS)-0833, 2021). A site's number counts its element's sites in the structure's order.", "Spin–orbit coupling is left out, which can move the gradients at and beside Au. In our tests it moved some heavy elements' by next to nothing, and Bi's in Bi₂Se₃ by over half."], "caution": "Some of these results are doubtful; see the notes after them.", "structure": {"cell": {"a": 4.244, "c": 11.27}, "sites": [["Ca", "2g", 0, 0.5, 0.2471], ["Au", "1a", 0, 0, 0], ["Au", "2g", 0, 0.5, 0.6428], ["Ga", "1b", 0.5, 0.5, 0], ["Ge", "1c", 0.5, 0.5, 0.5], ["Ge", "1d", 0, 0, 0.5], ["Ge", "2g", 0, 0.5, 0.8626]], "relaxed_in": "r²SCAN", "starting_structure": "a calculated one from the Alexandria database"}, "values": {"sites": {"Ca": {"Vzz_1e21_V_per_m2": 1.41, "asymmetry": 0.16, "isotope": "43Ca", "quadrupole_coupling_size_MHz": 1.39, "highest_NQR_line_MHz": 0.298}, "Au1": {"Vzz_1e21_V_per_m2": -12.9, "asymmetry": 0.0, "Vzz_axis": "along c", "isotope": "197Au", "quadrupole_coupling_size_MHz": 171, "highest_NQR_line_MHz": 85.5}, "Au2": {"Vzz_1e21_V_per_m2": -15.5, "asymmetry": 0.15, "Vzz_axis": "along c (towards a neighbouring Ge)", "isotope": "197Au", "quadrupole_coupling_size_MHz": 205, "highest_NQR_line_MHz": 103}, "Ga": {"Vzz_1e21_V_per_m2": -5.56, "asymmetry": 0.0, "isotope": "69Ga", "quadrupole_coupling_size_MHz": 23.0, "highest_NQR_line_MHz": 11.5}, "Ge1": {"Vzz_1e21_V_per_m2": -8.49, "asymmetry": 0.0, "isotope": "73Ge", "quadrupole_coupling_size_MHz": 40.2, "highest_NQR_line_MHz": 6.71}, "Ge2": {"Vzz_1e21_V_per_m2": -8.94, "asymmetry": 0.0, "isotope": "73Ge", "quadrupole_coupling_size_MHz": 42.4, "highest_NQR_line_MHz": 7.06}, "Ge3": {"Vzz_1e21_V_per_m2": -3.81, "asymmetry": 0.7, "isotope": "73Ge", "quadrupole_coupling_size_MHz": 18.1, "highest_NQR_line_MHz": 2.89}}}, "ground_state": {"method": "r²SCAN", "program": "dft", "energy_above_hull_meV_per_atom": 76, "magnetic_order": "none"}, "notes_on_the_results": {"notes": ["By Löwdin's projections in the DFT code, Au1's d orbitals hold 9.60 electrons, and dxy + dx²−y² − (dxz + dyz)/2 − dz² is +0.02, with z along the axis of Vzz; Au2's d orbitals hold 9.56 electrons, and dxy + dx²−y² − (dxz + dyz)/2 − dz² is +0.03, with z along the axis of Vzz. These counts move charge from anions to cations, so they compare only between sites with like neighbours, and to about 0.03 electron. A positive imbalance makes Vzz more positive, but uneven p orbitals, which aren't counted, often outweigh it.", "The gradient at Au1 and Au2 is less sure than the known error says. Those of linear gold(I) were 11 to 38% too small, and those of square-planar gold(III) up to 1.9 mm/s off, most of all where the measured one is near zero.", "At Ca, Ga, Ge1, Ge2 and Ge3, a coarser mesh of k-points may change the gradient by up to a quarter, or by 0.04 × 10²¹ V/m² where it is small."]}, "run_times": {"this_property": ["r²SCAN single point with electric field gradients (10 atoms, 1,960 k-points): 2.7 min on 4 vCPUs (Intel Xeon).", "r²SCAN single point with electric field gradients on a coarser k-mesh as a check (10 atoms, 968 k-points): 37 s on 4 vCPUs (Intel Xeon).", "r²SCAN single point (10 atoms, 432 k-points): 61 s on 4 vCPUs (Intel Xeon).", "Together these used 17 vCPU-minutes."]}}